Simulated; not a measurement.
{"formula": "Mg(OH)2", "space_group": "P-3m1", "property": "the elastic constants, and the bulk, shear and Young's moduli, in a hybrid", "method": {"name": "small strains in a hybrid, starting from the crystal as relaxed in r²SCAN0", "program": "dft", "run_in": "r²SCAN0", "as_run": ["The DFT code strained the relaxed crystal in r²SCAN0. Its stresses are corrected for a coarse k-mesh by runs of r²SCAN."], "by_quantity": ["bulk modulus: r²SCAN0, Hill's mean"], "in_general": "The crystal is strained slightly along each independent direction, in the hybrid that relaxed it and its own magnetic order. Each cell's atoms are relaxed on a coarse k-mesh, and r²SCAN's change of stress on a fine one corrects for that, except in a magnetic or correlated insulator, or where a strain nearly closes r²SCAN's gap. The moduli are Hill's means at 0 K. The DFT code relaxes the crystal and each strained cell's atoms, and gives the stresses. Our own scripts combine them and fit the constants."}, "notes": ["The DFT code strained the relaxed crystal in r²SCAN0. Its stresses are corrected for a coarse k-mesh by runs of r²SCAN."], "caution": "Some of these results are doubtful; see the notes after them.", "structure": {"cell": {"a": 3.123, "c": 4.671}, "sites": [["Mg", "1a", 0, 0, 0], ["O", "2d", "1/3", "2/3", 0.2213], ["H", "2d", "1/3", "2/3", 0.4251]], "relaxed_in": "r²SCAN0", "starting_structure": "a measured one from the Crystallography Open Database"}, "values": {"bulk_modulus_in_GPa": 55, "shear_modulus_in_GPa": 43, "Young's_modulus_in_GPa": 102}, "notes_on_the_results": {"notes": ["Elastic constants in GPa (atoms relaxed under strains of about 1%, x along a and y in the plane of a and b): C₁₁ = 179, C₁₂ = 50.5, C₁₃ = 13.2, C₃₃ = 63.0, C₄₄ = 28.3, C₁₄ = −1.2.", "A polycrystal, by Hill's mean: bulk modulus 55.2 GPa, shear modulus 42.9 GPa, Young's modulus 102 GPa, Poisson's ratio 0.19. The crystal is so anisotropic that the mean is only a rough guide, since Reuss's and Voigt's bounds put the bulk modulus between 46.6 and 63.8 GPa.", "Held at the hybrid's lattice and not its own, and with its atoms relaxed, r²SCAN gives a bulk modulus of 58.5 GPa and a shear modulus of 43.1 GPa."]}, "run_times": {"this_calculation": ["r²SCAN relaxation in a fixed cell for the elastic constants, 5 runs (5 atoms, 450 k-points): from 5 s (4 steps) to 13 s (6 steps) on 4 vCPUs (AMD EPYC), summing to 50 s.", "r²SCAN0 relaxation in a fixed cell for the elastic constants, 4 runs (5 atoms, 100 k-points): from 5 s (1 step) to 13 s (2 steps) on 16 vCPUs (AMD EPYC), summing to 33 s.", "r²SCAN single point for the elastic constants, 8 runs (5 atoms): from 1 s (100 k-points) to 3 s (450 k-points) on 4 vCPUs (AMD EPYC), summing to 17 s.", "Together these used 13 vCPU-minutes."]}}